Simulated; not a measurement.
{"formula": "Sr2LaNbN4", "space_group": "Pmn2_1", "property": "electric field gradients and quadrupole couplings", "method": {"name": "r²SCAN", "program": "dft", "known_error": "In our tests on 74 crystals, 83 quadrupole couplings of various elements lay typically 10% from the measured ones, and within 25% four times in five, though small ones can be far off."}, "notes": ["The gradients are for atoms at rest. Vzz is the tensor's principal value of largest size. A coupling is the size of eQVzz/h, for the isotope's tabulated quadrupole moment Q (Stone, IAEA, INDC(NDS)-0833, 2021). A site's number counts its element's sites in the structure's order.", "The remaining notes are on the crystal's structure and ground state.", "The gap in r²SCAN is typically 20 to 30% too narrow, by our tests."], "caution": "Some of these results are doubtful; see the notes after them.", "structure": {"cell": {"a": 7.767, "b": 7.113, "c": 5.64}, "sites": [["Sr", "4b", 0.2448, 0.1664, 0], ["La", "2a", 0, 0.3614, 0.494], ["Nb", "2a", 0, 0.6736, 0.9693], ["N", "2a", 0, 0.4047, 0.0546], ["N", "2a", 0, 0.6668, 0.6284], ["N", "4b", 0.2191, 0.8053, 0.0438]], "relaxed_in": "r²SCAN", "starting_structure": "a calculated one from the Alexandria database"}, "values": {"sites": {"Sr": {"Vzz_1e21_V_per_m2": -5.27, "asymmetry": 0.3, "isotope": "87Sr", "quadrupole_coupling_size_MHz": 38.8, "highest_NQR_line_MHz": 6.43}, "La": {"Vzz_1e21_V_per_m2": -6.57, "asymmetry": 0.91, "isotope": "139La", "quadrupole_coupling_size_MHz": 32.7, "highest_NQR_line_MHz": 6.39}, "Nb": {"Vzz_1e21_V_per_m2": 8.87, "asymmetry": 0.33, "Vzz_axis": "along c (towards a neighbouring N)", "isotope": "93Nb", "quadrupole_coupling_size_MHz": 68.6, "highest_NQR_line_MHz": 11.3}, "N1": {"Vzz_1e21_V_per_m2": -1.51, "asymmetry": 0.86, "isotope": "14N", "quadrupole_coupling_size_MHz": 0.744, "highest_NQR_line_MHz": 0.719}, "N2": {"Vzz_1e21_V_per_m2": 0.55, "asymmetry": 0.23, "isotope": "14N", "quadrupole_coupling_size_MHz": 0.272, "highest_NQR_line_MHz": 0.219}, "N3": {"Vzz_1e21_V_per_m2": 1.26, "asymmetry": 0.91, "isotope": "14N", "quadrupole_coupling_size_MHz": 0.623, "highest_NQR_line_MHz": 0.609}}}, "ground_state": {"method": "r²SCAN", "program": "dft", "energy_above_hull_meV_per_atom": 21, "magnetic_order": "none"}, "notes_on_the_results": {"notes": ["By Löwdin's projections, Nb's d orbitals hold 3.54 electrons, and dxy + dx²−y² − (dxz + dyz)/2 − dz² is +0.05, with z along the axis of Vzz. These counts move charge from anions to cations, so they compare only between sites with like neighbours, and to about 0.03 electron. A positive imbalance makes Vzz more positive, but uneven p orbitals, which aren't counted, often outweigh it.", "Where the asymmetry is near 1, Vzz's sign and axis say little."]}, "run_times": {"this_property": ["r²SCAN single point with electric field gradients (16 atoms, 120 k-points): 27 s on 4 vCPUs (AMD EPYC).", "r²SCAN single point (16 atoms, 120 k-points): 49 s on 4 vCPUs (AMD EPYC).", "Together these used 5.1 vCPU-minutes."]}}